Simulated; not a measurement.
{"formula": "ZnSiN2", "space_group": "Pna2_1", "property": "core-level shift in X-ray photoemission", "of": {"line": "Zn 2p", "reference": "zinc, in space group 194"}, "method": {"name": "r²SCAN without spin–orbit coupling, with a core electron taken out of one atom in a supercell of 64 atoms, and the valence electrons relaxed (ΔSCF). Our own script subtracts the reference crystal's result", "program": "VASP 6.6.1, with our DFT code and pydefect 0.10.1 for a charged supercell's images", "known_error": "In our tests on 31 lines of mostly covalent crystals with a gap and no oxygen or halogen, it missed the measured shifts by 0.3 eV on average, usually too high, and by about 0.9 in diamond, AlN and ZnS, while in ionic oxides most shifts were about 1 eV too high."}, "notes": ["The hole leaves the supercell charged. The screening part includes a correction of +0.50 eV for its periodic images, with the electrons' permittivity of 4.7 to 4.9 that our DFT code gives in r²SCAN.", "Counted from the valence band's top, as the known error's measurements of such crystals are too, a shift tells as much of that top as of the atom's charge. Counted from the Fermi level, as most spectra are, the line would lie higher by up to that top's real distance from the conduction band. The top is r²SCAN's, whose error differs between kinds of state, so a small shift between two crystals with unlike tops may be the functional's.", "A positive shift is a higher binding energy than the reference's. The initial-state part is from the level's depth in the ground state, and the screening part is positive where the hole is screened less well than in the reference. Satellites, vibrations and surfaces are left out.", "The level's depth is from the crystal's own cell, and the screening part from two runs of the supercell with the same settings, with the hole and without. There the hole's atom is a species of its own, and the others may have softer PAW files.", "The reference was calculated at its measured structure.", "The remaining notes are on the crystal's structure and ground state.", "The gap in r²SCAN is typically 20 to 30% too narrow, by our tests."], "structure": {"cell": {"a": 5.235, "b": 6.254, "c": 5.022}, "sites": [["Zn", "4a", 0.0836, 0.1245, 0], ["Si", "4a", 0.0727, 0.6251, 0.001], ["N", "4a", 0.0555, 0.5988, 0.3469], ["N", "4a", 0.1077, 0.1519, 0.4055]], "relaxed_in": "r²SCAN", "starting_structure": "a calculated one from the Materials Project"}, "values": {"binding_energy_from_the_valence_band_top_eV": 1020.06, "binding_energy_shift_eV": -1.74, "initial_state_part_eV": -3.3, "screening_part_eV": 1.56, "counted_from": "the valence band's top", "reference_counted_from": "the Fermi level"}, "ground_state": {"method": "r²SCAN", "program": "our DFT code", "energy_above_hull_meV_per_atom": 0, "magnetic_order": "none"}, "run_times": {"this_property": ["Our DFT code, r²SCAN DFPT permittivity and Born charges with their ground state (16 atoms, 72 k-points, further k-points of its own for the field's response): 11 s on 16 vCPUs (AMD EPYC).", "pydefect, image-charge correction: 1 s on 4 vCPUs (AMD EPYC).", "Its runs, timed or not, include those on its reference."]}}